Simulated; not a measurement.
{"formula": "Ba2ZnSb2", "space_group": "Ibam", "property": "barrier to an atom's migration", "of": {"atom": "Sb", "mechanism": "interstitial", "path": "the easiest"}, "method": {"name": "r²SCAN+rVV10 in a supercell, on paths from nudged elastic bands in the learned potential PET-MAD", "program": "The DFT code, with UPET 0.3.1 and ASE 3.30 for the paths", "known_error": "For insulators' own interstitials we have compared only four barriers with measurements, and plain r²SCAN was 0.2 to 0.4 eV too low for F in three fluorites, and 0.06 for Ag in AgBr."}, "notes": ["The barrier is the least energy, above the lowest form of one isolated interstitial, at which the hops that were found join into an endless path. The energy to make the interstitial, its binding to other defects, and zero-point motion are left out.", "The supercell has 80 atoms and repeats every 14.4 Å, with the crystal's lattice held. The supercell is neutral, but its interstitial may pass charge to the crystal's bands, and a real one may be charged.", "The potential's own figures, the hops' lengths and the size corrections come from structures that the learned potential PET-MAD relaxed and DFT didn't. The potential was trained on r²SCAN.", "Each energy has its own size correction, for the strain between the defect and its periodic copies, which the potential finds in a cell of 320 atoms.", "For such a defect a potential can be much farther from DFT than for a simple ion in a salt.", "The search follows a limited number of forms and hops, and can miss a lower path.", "Fixed settings of the search for hops, unless a run says otherwise: BFGS relaxes the defect's forms to 0.015 eV/Å or for 150 steps, whichever comes first. Each hop is first relaxed halfway along, in up to 5 of the roomiest ways past the atoms in between. Only hops that may bear on a barrier, and a few more, get a band, by one of those ways. Another way gets one only if its middle lies below that band's top, so a lower way can be missed. A band starts with 5 to 9 images between its ends, and has springs of 1 eV/Å² and the improved tangent. FIRE moves it to 0.3 eV/Å or for 25 steps, and then, with its top image climbing and looser limits for the others, to 0.04 eV/Å or for 80 steps. A band that passes a resting place is split there. A top image that hasn't settled is then moved on its own, by BFGS. A hop is given up if its ends relax to other places, if over 0.12 eV/Å is left on its top image, or if an atom jumps over 2.2 Å between images. In a larger cell BFGS relaxes each form and saddle to 0.01 eV/Å or for 110 steps, with a saddle kept from moving along its unstable mode, or along its band if none is found. It counts as lost there if its fastest atom's distance to one of its 4 nearest neighbours changes by over 0.3 Å. Any band still running 120 minutes into the search is stopped, and so is any relaxation at 180 minutes.", "Fixed settings of the denser bands in PET-MAD: up to 12 hops that still have no saddle, and may decide the easiest path or the barrier that was asked for, get such bands from two starts, and keep the lower. Those have 7 to 35 images between their ends, whatever number the run has set, and springs of 5 eV/Å². FIRE moves them whole for up to 250 steps, and only then do their top images climb, by BFGS. They are given up 220 minutes into the search, and in this potential the search's other two limits on time are 180 minutes longer than usual.", "Fixed settings of DFT's correction of a hop: it takes up to 10 quasi-Newton steps, which start from the potential's force constants and move no atom over 0.2 Å. They end once the next is predicted to change the energy by under 0.02 eV, or 0.06 after the last that is allowed, and that change is added. A saddle whose first forces reach 0.15 eV/Å (rms) is also tested by a step off it, if any step is left.", "The values leave out spin–orbit coupling.", "The remaining notes are on the crystal's structure and ground state.", "Without spin–orbit coupling, a narrow gap in r²SCAN+rVV10 of a compound of Sb, Te, Hg or Tl can be too wide as well as too narrow.", "With spin–orbit coupling a gap in r²SCAN+rVV10 is usually too narrow, so it needn't be nearer the real one than the gap without."], "values": {"barrier_eV": 0.5, "path_crosses_the_crystal": "along c", "hops_calculated_in_DFT": [{"between": "form B and form C", "length_Å": 1.08, "direction": "in the ac plane", "saddle_above_the_lowest_form_eV": 0.42}, {"between": "form B and form B", "length_Å": 3.48, "direction": "along c", "saddle_above_the_lowest_form_eV": 0.5}, {"between": "form C and form C", "length_Å": 2.21, "direction": "along c", "saddle_above_the_lowest_form_eV": 0.5}, {"between": "form A and form B", "atoms_move_by_Å": [2.65, 2.55], "saddle_above_the_lowest_form_eV": 0.62}], "energy_above_the_lowest_form_eV": {"form A": 0.0, "form C": 0.42}, "neighbours_of_the_moving_atom": {"at_the_limiting_saddle": "2 Sb at 2.91 to 2.96 Å and 2 Ba at 3.13 Å", "nearest_other_atom_there": "Ba at 3.91 Å", "nearest_Sb_there_had_they_not_moved": "2.59 to 2.68 Å"}, "size_correction_in_the_barrier_eV": -0.13, "by_the_learned_potential_alone": {"barrier_eV": 0.51, "energies_along_the_limiting_hop_without_size_correction_eV": [0.21, 0.4, 0.45, 0.56, 0.67, 0.55, 0.44, 0.41, 0.22], "limiting_hop_bows_by_Å": 0.9}}, "structure": {"cell": {"a": 7.197, "b": 14.161, "c": 6.966}, "sites": [["Ba", "8j", 0.2038, 0.3632, 0], ["Zn", "4a", 0, 0, 0.25], ["Sb", "8j", 0.2054, 0.1104, 0]], "relaxed_in": "r²SCAN+rVV10", "starting_structure": "a measured one from the Crystallography Open Database"}, "ground_state": {"method": "r²SCAN+rVV10", "program": "dft", "energy_above_hull_meV_per_atom": 0, "magnetic_order": "none"}, "notes_on_the_results": {"notes": ["As the potential relaxes it, without DFT, the interstitial can rest in several forms. Form A is at (0.50, 0.31, 0.25), with 2 Sb at 2.85 Å and 1 Zn at 2.85 Å. Form B, which is 0.21 eV higher, is at (0.38, 0.00, 0.25), with 1 Zn at 2.84 Å, 2 Sb at 2.88 Å and 4 Ba at 3.22 to 3.50 Å. Form C, which is 0.39 eV higher, is at (0.00, 0.50, 0.16), with 2 Sb at 2.86 Å and 4 Ba at 3.23 to 3.43 Å.", "The supercell's net moment is 1.0 μB with the interstitial at rest, and 0.5 at the saddle. Each was started from one pattern of spins, and other states of the spins or orbitals, which weren't searched, could shift the barrier.", "On the potential's interstitial and saddle, r²SCAN+rVV10 found forces of 0.08 eV/Å (rms). Relaxing them in r²SCAN+rVV10 moved atoms by up to 0.13 Å. That took 2 steps for the interstitial and 1 step for the saddle.", "Of 40 candidate hops, the potential has a finished band for 28. The search dropped 7 of the 40 beforehand, for lying over about 5 eV halfway or for sliding to another resting place. With no correction for the cell's size, it has the limiting hop's top at 0.67 eV. The lowest hops that this calculation left to the potential are one from form B to form B, of 1.72 Å along a, with its top at 0.45 eV; one from form A to form A, in which 2 atoms move together, by 2.56 and 2.56 Å, at 0.72 eV; one from form B to form B, in which 2 atoms move together, by 2.65 and 2.65 Å, at 0.73 eV by a path that bows 2.2 Å. Those with no finished band include one from form A to form B, in which 2 atoms move, by 2.65 and 2.55 Å, whose roughly relaxed middle lies at 1.36 eV.", "By the potential alone, on structures that it relaxed and with its size corrections, joining hops into one network in the ac plane takes no more than its own easiest path.", "Joining hops into one network in all three directions takes 0.91 eV without a size correction, by a calculation that rests partly on structures which only the potential relaxed. As the potential relaxes it, the path of the 0.91 eV hop bows 3.1 Å, so there may be other ways between its ends, which weren't followed.", "In the supercell the potential has 0.64 eV for the saddle that limits its own easiest path, and on the same structures, with no atom moved, a second potential, PET-OMat, has 0.36 eV."]}, "run_times": {"this_property": ["The learned potential PET-MAD, relaxations and nudged elastic bands for an interstitial's hops, then single points of the smaller cell in PET-OMat (81 atoms, at least 28 paths, minima and saddles relaxed again with 321 atoms): 88 min on 16 vCPUs (Intel Xeon).", "The learned potential PET-MAD, finite-difference Hessian to precondition DFT's steps, 6 runs (81 atoms): 45 to 64 s each on 4 vCPUs, summing to 5.4 min.", "r²SCAN+rVV10 single point, 18 runs (81 atoms, 3 k-points, spin-polarised): 33 s to 2.8 min each on 16 vCPUs, summing to 25 min.", "Together these used 30 vCPU-hours."]}}